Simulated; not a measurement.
{"formula": "Rb2LiVBr6", "space_group": "C2/m", "property": "band gap", "method": {"name": "HSE06, without phonons or spin–orbit coupling", "program": "dft", "known_error": "In our tests on 44 magnetic insulators of 3d metals, HSE06 missed the measured gap, mostly an edge of absorption, by 0.7 eV on average, and was usually too wide."}, "notes": ["Whether the gap is direct is judged in the zone of the magnetic cell, which is twice as large as the crystal's primitive cell and folds its bands.", "Excitations within a partly filled d shell can absorb light far below this gap.", "The remaining notes are on the crystal's structure and ground state.", "r²SCAN+U+rVV10 can choose the wrong magnetic order, or give one to a crystal that really has none.", "With a U, an order of the d orbitals can distort a crystal far more than it really does."], "values": {"band_gap_eV": 2.77, "gap_type": "direct", "least_direct_gap_eV": 2.77, "sizes_of_the_largest_moments_within_atomic_spheres_μB": {"V": 1.83}}, "structure": {"cell": {"a": 12.657, "b": 7.33, "c": 6.323, "beta": 94.07}, "sites": [["Rb", "4i", 0.3307, 0, 0.2603], ["Li", "2a", 0, 0, 0], ["V", "2c", 0, 0, 0.5], ["Br", "4i", 0.1646, 0, 0.7613], ["Br", "8j", 0.0812, 0.2452, 0.2766]], "relaxed_in": "r²SCAN+U+rVV10 (U = 1 eV on V)", "starting_structure": "a calculated one, made by putting other elements into a structure from the Materials Project or the Crystallography Open Database and relaxing it with the learned potential PET-OMat"}, "ground_state": {"method": "r²SCAN+U+rVV10", "program": "dft", "energy_above_hull_meV_per_atom": 0, "band_gap_eV": 1.55, "magnetic_order": "antiferromagnetic"}, "notes_on_the_results": {"notes": ["The remaining notes are on the crystal's structure and ground state.", "The crystal's relaxation began in space group P-3m1 with 10 atoms in the primitive cell, and didn't keep that symmetry."]}, "run_times": {"this_property": ["HSE06 single point with band energies (20 atoms, 18 k-points, bands at 9 k-points, spin-polarised): 49 s on 32 vCPUs (Intel Xeon)."]}}